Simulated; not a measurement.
{"formula": "SrAg2Zn10", "space_group": "Fmmm", "property": "plasma frequency and Fermi velocity", "method": {"name": "r²SCAN", "program": "The DFT code and BoltzTraP2 26.3.1", "known_error": "In our tests on 28 metals, its plasma frequencies missed the measured ones by 13% in the median and were mostly too high, most of all in the magnets Fe and FeSn, at 1.7 and 2.6 times the measured."}, "notes": ["BoltzTraP2 interpolated the bands from 8301 irreducible k-points. The sums over the Fermi surface are at 300 K, without spin–orbit coupling. The plasma frequency is Drude's, unscreened. All electrons are taken to have one mean free path λ, which isn't calculated. Correlations that make electrons heavier are left out."], "values": {"plasma_frequency_eV": 5.97, "rms_fermi_velocity_1e5_m_per_s": 7.8, "resistivity_times_mean_free_path_1e-16_ohm_m2": 11.8, "lowest_plasma_frequency_eV": 5.19, "highest_plasma_frequency_eV": 6.92, "resistivity_times_mean_free_path_along_best_axis_1e-16_ohm_m2": 9.64, "resistivity_times_mean_free_path_along_worst_axis_1e-16_ohm_m2": 14.4}, "structure": {"cell": {"a": 5.286, "b": 12.656, "c": 13.016}, "sites": [["Sr", "4a", 0, 0, 0], ["Ag", "8e", 0.25, 0.25, 0], ["Zn", "8d", 0.25, 0, 0.25], ["Zn", "16m", 0, 0.1133, 0.3805], ["Zn", "16m", 0, 0.1782, 0.1802]], "relaxed_in": "r²SCAN", "starting_structure": "a calculated one from the Alexandria database"}, "ground_state": {"method": "r²SCAN", "program": "dft", "energy_above_hull_meV_per_atom": 101, "magnetic_order": "none"}, "notes_on_the_results": {"notes": ["The plasma frequency is 6.92 eV along a, 5.66 along b and 5.19 along c, with a root mean square of 5.97. On their own k-mesh, these sums have 0.38 states per eV and atom at the Fermi level.", "The resistivity times λ is 9.64 × 10⁻¹⁶ Ω m² along a, 12.3 along b and 14.4 along c, with a harmonic mean of 11.8."]}, "run_times": {"this_property": ["r²SCAN single point with band energies, 16 runs (13 atoms, 256 k-points): from 11 s (bands at 200 k-points) to 83 s (bands at 1,144 k-points) on 16 vCPUs, summing to 9.4 min.", "BoltzTraP2, band interpolation and Boltzmann transport, 5 runs (13 atoms, 7 bands): from 12 s (72 irreducible k-points) to 51 s (2,823 irreducible k-points) on 4 vCPUs (Intel Xeon), summing to 1.8 min.", "BoltzTraP2, band interpolation and Boltzmann transport (13 atoms, 7 bands, 8,301 irreducible k-points): 4.2 min on 32 vCPUs (AMD EPYC).", "Together these used 4.9 vCPU-hours."]}}